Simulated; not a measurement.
{"formula": "Fr2PtSe2", "space_group": "Immm", "property": "band gap", "method": {"name": "HSE06, without phonons or spin–orbit coupling, but for the values that name the coupling", "program": "dft", "known_error": "In our tests on nine compounds of Pd, Pt or Ir without moments, none an oxide, fluoride or chloride, HSE06 missed the measured gap by 0.3 eV on average, either way."}, "notes": ["HSE06's band edges were sought on its k-mesh, at points where the ground state's bands lie at or near their edges, and where its own levels pointed to a narrower gap. So a place that symmetry doesn't fix is usually taken from those bands, and is only rough.", "The change that spin–orbit coupling makes to the gap is from HSE06 made self-consistent with it.", "Coordinates of k are in the reciprocal axes of the conventional cell.", "The remaining notes are on the crystal's structure and ground state.", "Nearly all the compounds of Fr from which the hull is built are copies of like elements' compounds, so a missing competing phase is likelier than usual."], "structure": {"cell": {"a": 3.856, "b": 7.837, "c": 10.865}, "sites": [["Fr", "4i", 0, 0, 0.3047], ["Pt", "2b", 0, 0.5, 0.5], ["Se", "4g", 0, 0.2041, 0]], "relaxed_in": "r²SCAN+rVV10", "starting_structure": "a guess, made by putting other elements into another crystal's structure, with its cell estimated from like compounds, by learned potentials and a fit to DFT's volumes"}, "values": {"band_gap_eV": 1.89, "gap_type": "indirect", "valence_top_at": "Γ", "conduction_bottom_at": "near k = (0.27, 0.49, 0.01)", "least_direct_gap_eV": 2.4, "least_direct_gap_at": "Γ", "band_gap_with_spin_orbit_eV": 1.88, "least_direct_gap_with_spin_orbit_eV": 2.35}, "ground_state": {"method": "r²SCAN+rVV10", "program": "dft", "energy_above_hull_meV_per_atom": 0, "band_gap_eV": 1.16, "band_gap_with_spin_orbit_eV": 1.14, "magnetic_order": "none"}, "run_times": {"this_property": ["HSE06 single point with band energies, 2 runs (5 atoms): 12 s (45 k-points, bands at 1 k-point) and 27 s (128 k-points, bands at 3 k-points) on 16 vCPUs (Intel Xeon).", "HSE06+SOC single point with band energies (5 atoms, 45 k-points, bands at 1 k-point): 3.5 min on 32 vCPUs (Intel Xeon).", "Together these used 2.0 vCPU-hours."]}}